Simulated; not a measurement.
{"material": "HfO2 with Sr on 6.25% of the cation sites and compensating vacancies on 3.12% of the O sites, as a (111) film at 0% biaxial strain", "series": ["HfO2 with n Sr on cation sites and n anion vacancies, in a cell of 32 formula units, as a (111) film at 0% strain: the number n changes", "Fluorite oxides with 2 Sr on cation sites and 2 anion vacancies, in a cell of 32 formula units, as a (111) film at 0% strain: the host changes", "HfO2 with 2 X on cation sites and 2 anion vacancies, in a cell of 32 formula units, as a (111) film at 0% strain: the element X changes", "HfO2 with 2 Sr on cation sites and 2 anion vacancies, in a cell of 32 formula units, as a (111) film: the strain changes"], "method": "Plane-wave PAW DFT in our DFT code, with static nuclei, in a neutral periodic cell of 32 formula units, Hf30Sr2O62. Structures were searched with the learned potential PET-MAD, which also proposed the steps, and relaxed on r²SCAN+rVV10's forces at the k-point (¼, ¼, ¼). Values in r²SCAN, PBEsol and LDA are each relaxed again in that functional, on its own lattice, and HSE06's are single points on the r²SCAN+rVV10 structures. Energies, gaps and charges are taken on four k-points that include Γ, after a search for lower electronic states, which also tries spin in the main method, and in the others if the gap is narrow. A gap is between the last filled and the first empty level there, a defect's included. The smooth cutoff is centred at 570 eV, or 510 eV in HSE06. The film is a bulk cell with no surfaces, whose plane is held at this strain from the same composition's stress-free polar phase (positive is tensile). It can stretch and shear out of that plane. The polar phase's long axis is a, its polar and spacer layers alternate along b, and its polar axis is c. Space groups are those of the pure oxides. The starting state was tested for a plateau by relaxing its atoms further, towards 0.001 eV/Å, and then its cell if they moved, and any fall of over 0.5 meV per formula unit was kept. The reversed states and any minimum on a route weren't tested so. The cations are in one fixed quasi-random arrangement. Coordinations are Hoppe's effective ones, with their weighted bond lengths. The dopants' and vacancies' sites aren't searched again in the reversed state, so it can differ in energy. Uniform reversal is a climbing elastic band on which the rows of anions along c are held in step, as is the ions' net shift along a and b. The atoms are otherwise free. A barrier is its top over the starting state. That top wasn't tested for a second unstable direction, so a lower way may lie beside it. The polarisation is half the charge that a reversal moves along c, by Berry phases. Those phases, and the images' and the reversed state's energies, are at (¼, ¼, ¼). The steepest slope is the field along c at which the band's own path would run downhill throughout. Nothing is relaxed in a field, so it only estimates the intrinsic coercive field. Real films switch by nuclei and moving walls, at lower fields. The free path holds no atoms, and its barrier depends on the cell's size. It was searched with PET-MAD, on which its way between the saddles rests. The other methods have only the saddle that is highest in the main one.", "known_errors": ["The checks against measurements give mean differences, for r²SCAN+rVV10 unless another method is named. Our marks were set beforehand. A value's is in brackets, and changes between compositions or stresses have to be within 50% of their size, with 80% going the right way.", "The polarisation by the tetragonal route, against spontaneous ones inferred from Y-doped HfO2 films: 12% off on 3 values (mark 20%). This met our marks.", "That polarisation, against √3 times the remanent one of (111) HfO2 films with Ce, Y or Zr: 2.1 times as large on 5 values (mark 20%); the changes are 46% off; 2 of 2 go the right way. This missed our marks. A remanent value counts only the part of a film that is polar and switches.", "The steepest slope of a uniform reversal's energy against its polarisation, on the route where it's least, against the coercive fields along c of (111) HfO2 films with Ce, Y or Zr: 7.7 times as large on 5 values (mark 50%). This missed our marks. Films switch by nuclei and moving walls.", "Barriers have no measured values. Other dopants weren't checked, nor the effects of vacancies or strain.", "VASP's r²SCAN+rVV10 differs by 4% on 22 barriers (of 74 meV per formula unit on average).", "In undoped crystals, on 24 barriers (of 106 meV per formula unit on average), the differences from the RPA are 5% for r²SCAN+rVV10, 7% for r²SCAN, 5% for PBEsol, 9% for LDA and 12% for HSE06.", "The free path is searched twice, the second time harder, and the lower sound one is kept. ", "Our DFT code warns that the Berry phases' mesh is coarse, but 2×2×4 k-points changed 15 polarisations by 0.3% at most.", "Another quasi-random arrangement of the dopants changed 48 uniform barriers by 11% on average, and 37 meV per formula unit at most."], "starting_state": {"r²SCAN+rVV10": {"a_b_c_A": [5.257, 5.022, 5.095], "volume_per_cation_site_A3": 33.63, "by_element": {"Sr": {"coordination": 6.1, "bond_A": 2.446, "bader_charge_e": 1.59}, "Hf": {"coordination": 6.5, "bond_A": 2.124, "bader_charge_e": 2.72}, "O": {"coordination": 3.3, "bond_A": 2.127, "bader_charge_e": -1.37}}, "mean_anion_shifts_from_fluorite_A": {"tetragonal_along_a": 0.344, "polar_along_c": 0.278, "antipolar_along_c": 0.281}, "mean_stress_in_the_plane_GPa": 0.0}, "gap_eV": {"r²SCAN+rVV10": 4.08, "HSE06": 5.19}}, "uniform_reversal": {"by the tetragonal structure": {"motion": "The threefold oxygens go back through their fluorite sites, and the same layers end polar.", "barrier_meV_per_formula_unit": {"r²SCAN+rVV10": 75.7, "r²SCAN": 72.6, "PBEsol": 67.3, "LDA": 67.8, "HSE06": 67.7}, "polarisation_uC_per_cm2": {"r²SCAN+rVV10": 41.5, "r²SCAN": 40.1, "PBEsol": 42.2, "LDA": 43.8}, "steepest_slope_as_a_field_there_and_back_MV_per_cm": {"r²SCAN+rVV10": [16.4, 9.1], "r²SCAN": [15.8, 9.0], "PBEsol": [15.4, 8.5], "LDA": [16.8, 8.8]}, "reversed_state's_energy_meV_per_formula_unit": {"r²SCAN+rVV10": 74.1, "r²SCAN": 69.9, "PBEsol": 64.3, "LDA": 66.5}, "r²SCAN+rVV10": {"tetragonal_minimum": "a distorted one, in which only 22% of the Hf and Zr that could have eight bonds keep them", "polarisation_normal_to_the_film_uC_per_cm2": 24.1, "anions'_mean_travel_against_the_cations_A": 0.461, "effective_charge_of_an_anion_over_that_travel_e": -1.95, "images": {"charge_switched_uC_per_cm2": [0.0, 6.3, 14.9, 23.1, 31.4, 39.9, 47.1, 51.7, 57.3, 63.7, 70.6, 76.7, 83.1], "energy_meV_per_formula_unit": [0.0, 10.9, 36.3, 47.4, 40.6, 25.4, 16.0, 24.0, 42.6, 61.8, 73.3, 75.8, 74.1], "largest_force_left_eV_per_A": 0.05}}, "top": {"r²SCAN+rVV10": {"a_b_c_A": [5.247, 5.053, 5.083], "angles_deg": [89.8, 90.2, 89.8], "volume_per_cation_site_A3": 33.69, "by_element": {"Sr": {"coordination": 6.4, "bond_A": 2.398, "bader_charge_e": 1.58}, "Hf": {"coordination": 6.4, "bond_A": 2.121, "bader_charge_e": 2.72}, "O": {"coordination": 3.3, "bond_A": 2.128, "bader_charge_e": -1.37}}, "mean_anion_shifts_from_fluorite_A": {"tetragonal_along_a": 0.294, "polar_along_c": -0.145, "antipolar_along_c": -0.13}, "mean_stress_in_the_plane_GPa": -1.4}, "gap_eV": {"r²SCAN+rVV10": 4.15, "HSE06": 5.28}}}, "with the layers changing roles": {"motion": "The spacer layers turn polar as the polar ones turn into spacers. Halfway is the Pbcn structure, or the tetragonal one where the antipolar shift vanishes.", "barrier_meV_per_formula_unit": {"r²SCAN+rVV10": 71.6, "r²SCAN": 67.1, "PBEsol": 65.3, "LDA": 69.3, "HSE06": 63.3}, "polarisation_uC_per_cm2": {"r²SCAN+rVV10": 46.3, "r²SCAN": 43.9, "PBEsol": 46.5, "LDA": 49.3}, "steepest_slope_as_a_field_there_and_back_MV_per_cm": {"r²SCAN+rVV10": [8.2, 4.1], "r²SCAN": [8.3, 3.9], "PBEsol": [7.3, 3.5], "LDA": [7.4, 4.2]}, "reversed_state's_energy_meV_per_formula_unit": {"r²SCAN+rVV10": 56.7, "r²SCAN": 53.5, "PBEsol": 53.9, "LDA": 58.2}, "antipolar_shift_near_halfway_A": {"r²SCAN+rVV10": 0.07, "r²SCAN": 0.08, "PBEsol": 0.07, "LDA": 0.06}, "r²SCAN+rVV10": {"polarisation_normal_to_the_film_uC_per_cm2": 26.9, "anions'_mean_travel_against_the_cations_A": 0.514, "effective_charge_of_an_anion_over_that_travel_e": -1.95, "images": {"charge_switched_uC_per_cm2": [0.0, 4.5, 9.5, 16.2, 22.8, 29.4, 37.7, 49.1, 59.7, 68.2, 75.4, 84.1, 92.7], "energy_meV_per_formula_unit": [0.0, 5.5, 12.2, 22.9, 33.9, 42.8, 50.8, 59.8, 68.4, 71.7, 67.9, 61.5, 56.7], "largest_force_left_eV_per_A": 0.06}}, "top": {"r²SCAN+rVV10": {"a_b_c_A": [5.221, 5.07, 5.099], "angles_deg": [89.4, 90.4, 89.9], "volume_per_cation_site_A3": 33.74, "by_element": {"Sr": {"coordination": 7.1, "bond_A": 2.468, "bader_charge_e": 1.6}, "Hf": {"coordination": 6.3, "bond_A": 2.116, "bader_charge_e": 2.72}, "O": {"coordination": 3.2, "bond_A": 2.124, "bader_charge_e": -1.37}}, "mean_anion_shifts_from_fluorite_A": {"tetragonal_along_a": 0.301, "polar_along_c": -0.09, "antipolar_along_c": 0.152}, "mean_stress_in_the_plane_GPa": -1.5}, "gap_eV": {"r²SCAN+rVV10": 4.52, "HSE06": 5.67}}}, "across the cation planes": {"motion": "The threefold oxygens go on through a plane of cations, by the Pbcm structure. That moves charge the opposite way to the other two routes.", "barrier_meV_per_formula_unit": {"r²SCAN+rVV10": 145.3, "r²SCAN": 153.7, "PBEsol": 144.6, "LDA": 145.0, "HSE06": 164.8}, "polarisation_uC_per_cm2": {"r²SCAN+rVV10": 63.2, "r²SCAN": 64.5, "PBEsol": 63.3, "LDA": 63.0}, "steepest_slope_as_a_field_there_and_back_MV_per_cm": {"r²SCAN+rVV10": [19.0, 18.1], "r²SCAN": [19.8, 18.9], "PBEsol": [19.4, 18.4], "LDA": [20.1, 19.0]}, "reversed_state's_energy_meV_per_formula_unit": {"r²SCAN+rVV10": 0.0, "r²SCAN": 0.0, "PBEsol": 0.0, "LDA": -0.1}, "r²SCAN+rVV10": {"polarisation_normal_to_the_film_uC_per_cm2": 36.7, "anions'_mean_travel_against_the_cations_A": 0.677, "effective_charge_of_an_anion_over_that_travel_e": -2.02, "images": {"charge_switched_uC_per_cm2": [0.0, 7.4, 17.5, 30.2, 44.8, 61.0, 79.0, 95.7, 109.1, 119.3, 126.5], "energy_meV_per_formula_unit": [0.0, 9.7, 46.3, 93.9, 131.8, 145.2, 129.1, 91.0, 46.6, 10.0, 0.0], "largest_force_left_eV_per_A": 0.03}}, "top": {"r²SCAN+rVV10": {"a_b_c_A": [5.291, 4.977, 5.056], "angles_deg": [90.9, 90.0, 90.1], "volume_per_cation_site_A3": 33.28, "by_element": {"Sr": {"coordination": 6.4, "bond_A": 2.488, "bader_charge_e": 1.6}, "Hf": {"coordination": 6.1, "bond_A": 2.112, "bader_charge_e": 2.71}, "O": {"coordination": 3.0, "bond_A": 2.107, "bader_charge_e": -1.36}}, "mean_anion_shifts_from_fluorite_A": {"tetragonal_along_a": 0.338, "polar_along_c": 0.6, "antipolar_along_c": 0.599}, "mean_stress_in_the_plane_GPa": 1.4}, "gap_eV": {"r²SCAN+rVV10": 3.95, "HSE06": 5.0}}}}, "easiest_uniform_route": {"r²SCAN+rVV10": "with the layers changing roles", "r²SCAN": "with the layers changing roles", "PBEsol": "with the layers changing roles or by the tetragonal structure (within 2 meV)", "LDA": "by the tetragonal structure or with the layers changing roles (within 2 meV)", "HSE06": "with the layers changing roles"}, "lowest_free_path_found": {"search": "PET-MAD relaxed 14 paths, towards 3 reversed states. The one that was kept, by its r²SCAN+rVV10 top, began as the route across the cation planes, taken by single rows of oxygen. It has 7 high summits in PET-MAD, of which r²SCAN+rVV10 refined 1.", "barrier_meV_per_formula_unit": {"r²SCAN+rVV10": 24.3, "r²SCAN": 29.5, "PBEsol": 26.3, "LDA": 24.6, "HSE06": 32.6}, "PET-MAD": {"deepest_well_on_the_way_under_both_polar_states_meV_per_formula_unit": 19}, "r²SCAN+rVV10": {"barrier_eV_per_cell": 0.78, "barrier_over_the_lowest_uniform_one": 0.34, "rows_of_oxygen_at_the_top": {"under a fifth of the way": 2, "on their way": 2, "over four fifths of the way": 4}}, "top": {"r²SCAN+rVV10": {"a_b_c_A": [5.25, 4.999, 5.1], "angles_deg": [90.2, 90.0, 90.3], "volume_per_cation_site_A3": 33.46, "by_element": {"Sr": {"coordination": 6.1, "bond_A": 2.463, "bader_charge_e": 1.6}, "Hf": {"coordination": 6.5, "bond_A": 2.127, "bader_charge_e": 2.72}, "O": {"coordination": 3.3, "bond_A": 2.128, "bader_charge_e": -1.37}}, "mean_anion_shifts_from_fluorite_A": {"tetragonal_along_a": 0.335, "polar_along_c": 0.735, "antipolar_along_c": 0.73}, "mean_stress_in_the_plane_GPa": 1.7}, "gap_eV": {"r²SCAN+rVV10": 4.27, "HSE06": 5.39}}}, "changes": {"from": "HfO2 with Sr on 6.25% of the cation sites and compensating vacancies on 3.12% of the O sites, stress-free", "the barrier to uniform reversal by the tetragonal structure, in meV per formula unit": {"r²SCAN+rVV10": 3.2, "PBEsol": 3.1, "HSE06": 5.0, "methods_agree_on_the_sign": "yes among these, but there is no value in r²SCAN and LDA", "note": "The other case's record lists a doubt on this."}, "the barrier to uniform reversal with the layers changing roles, in meV per formula unit": {"r²SCAN+rVV10": 1.7, "r²SCAN": 1.5, "PBEsol": 1.3, "LDA": 2.8, "HSE06": 2.8, "methods_agree_on_the_sign": "too close to tell", "note": "The other case's record lists a doubt on this."}, "the barrier to uniform reversal across the cation planes, in meV per formula unit": {"r²SCAN+rVV10": 2.0, "r²SCAN": 1.4, "PBEsol": 1.6, "LDA": 3.0, "HSE06": -0.5, "methods_agree_on_the_sign": "too close to tell"}, "the barrier on the lowest free path found, in meV per formula unit": {"r²SCAN+rVV10": 1.4, "r²SCAN": 1.3, "PBEsol": 1.4, "LDA": 1.5, "HSE06": -0.6, "methods_agree_on_the_sign": "too close to tell"}, "the polarisation that reverses by the tetragonal structure, in μC/cm²": {"r²SCAN+rVV10": 0.5, "r²SCAN": 0.5, "PBEsol": 0.5, "methods_agree_on_the_sign": "yes among these, but there is no value in LDA", "note": "The other case's record lists a doubt on this."}, "the polarisation that reverses across the cation planes, in μC/cm²": {"r²SCAN+rVV10": 0.2, "r²SCAN": 0.1, "PBEsol": 0.0, "LDA": 0.0, "methods_agree_on_the_sign": "too close to tell"}}, "r²SCAN+rVV10_structure_at_the_top_with_the_layers_changing_roles": {"cell_A": [[10.442, 0.096, 0.009], [-0.074, 10.139, 0.009], [-0.074, 0.096, 10.197]], "fractional_positions": {"Sr": "0.9898 0.9802 0.0109; 0.2574 0.4884 0.2615", "Hf": "0.0102 0.0022 0.5278; 0.9736 0.2532 0.2739; 0.9919 0.2697 0.7802; 0.0138 0.5027 0.0277; 0.0194 0.4893 0.5188; 0.9873 0.7609 0.2866; 0.0162 0.7311 0.7483; 0.2271 0.9978 0.2777; 0.2439 0.9941 0.7638; 0.2344 0.2204 0.0004; 0.2623 0.2618 0.5265; 0.2454 0.4927 0.7863; 0.2669 0.7654 0.0337; 0.2605 0.7544 0.5195; 0.4958 0.0198 0.0316; 0.5097 0.9981 0.5324; 0.4865 0.2444 0.2819; 0.4925 0.2623 0.7782; 0.5005 0.5238 0.0117; 0.5078 0.4999 0.5234; 0.4919 0.7672 0.2851; 0.4946 0.7504 0.7651; 0.7396 0.0080 0.2696; 0.7546 0.0182 0.7596; 0.7553 0.2454 0.0175; 0.7597 0.2689 0.5290; 0.7392 0.5064 0.2838; 0.7504 0.5118 0.7839; 0.7580 0.7445 0.0355; 0.7637 0.7624 0.5306", "O": "0.1503 0.1038 0.1258; 0.0663 0.1017 0.3628; 0.1711 0.1052 0.6090; 0.1124 0.1246 0.8606; 0.0866 0.3562 0.1441; 0.1277 0.3520 0.4112; 0.1158 0.3713 0.6562; 0.1382 0.3657 0.9024; 0.1700 0.6039 0.0848; 0.0889 0.6206 0.3885; 0.1621 0.6232 0.6379; 0.0853 0.5896 0.8594; 0.1216 0.8427 0.1626; 0.1380 0.8719 0.4082; 0.1127 0.8742 0.6478; 0.1567 0.8544 0.8857; 0.3933 0.1697 0.1181; 0.3231 0.1520 0.3657; 0.4156 0.1436 0.6300; 0.3557 0.1208 0.8777; 0.4006 0.3743 0.4156; 0.3598 0.3862 0.6578; 0.3851 0.3780 0.9089; 0.4162 0.6637 0.1288; 0.3524 0.6557 0.3853; 0.4111 0.6366 0.6299; 0.3557 0.6325 0.8830; 0.3578 0.9115 0.1492; 0.3891 0.8986 0.4025; 0.3637 0.8805 0.6501; 0.4258 0.8771 0.9047; 0.6337 0.1445 0.1425; 0.5786 0.0980 0.3762; 0.6584 0.1251 0.6204; 0.6048 0.1288 0.8853; 0.4939 0.4046 0.1634; 0.6427 0.3645 0.3924; 0.6105 0.3768 0.6522; 0.6386 0.3920 0.9073; 0.6577 0.6026 0.1277; 0.5879 0.6124 0.3785; 0.6608 0.6250 0.6369; 0.6131 0.6500 0.8891; 0.6033 0.8823 0.1422; 0.6419 0.8656 0.4031; 0.6155 0.8812 0.6644; 0.7495 0.9035 0.9156; 0.8766 0.1334 0.1397; 0.8222 0.1514 0.3824; 0.9125 0.1466 0.6299; 0.8545 0.1489 0.8733; 0.8195 0.3772 0.1533; 0.8883 0.3965 0.3996; 0.8610 0.3934 0.6554; 0.8884 0.3934 0.9032; 0.9129 0.6347 0.1348; 0.8298 0.6541 0.3757; 0.9128 0.6393 0.6130; 0.8567 0.6622 0.8749; 0.8473 0.8682 0.1672; 0.8890 0.8934 0.4100; 0.8704 0.8856 0.6650"}}, "run_times": ["tighter r²SCAN+rVV10 relaxations of the phases in our DFT code, 6 runs (94 atoms): 67 to 98 s each on 8 vCPUs (AMD EPYC 9755, Intel Xeon).", "one route's r²SCAN+rVV10 relaxations and elastic bands in our DFT code, with starts and steps from PET-MAD, 4 runs (94 atoms): 748 to 1,792 s each on 8 vCPUs (AMD EPYC 9755).", "a search for paths with PET-MAD, and its r²SCAN+rVV10 saddles in our DFT code, 2 runs (94 atoms): 1,103 to 2,045 s each on 16 vCPUs (AMD EPYC 9755, Intel Xeon 6975P-C).", "r²SCAN+rVV10 single points in our DFT code, with a search for lower electronic states and Bader charges (94 atoms): 2,889 s on 8 vCPUs (AMD EPYC 9755).", "the phases, bands and saddle relaxed again in r²SCAN, in our DFT code, with steps from PET-MAD (94 atoms): 2,434 s on 8 vCPUs (AMD EPYC 9755).", "tighter r²SCAN relaxations of the phases in our DFT code (94 atoms): 268 s on 8 vCPUs (AMD EPYC 9755).", "r²SCAN single points in our DFT code, with a search for lower electronic states (94 atoms): 1,176 s on 8 vCPUs (AMD EPYC 9755).", "the phases, bands and saddle relaxed again in PBEsol, in our DFT code, with steps from PET-MAD (94 atoms): 1,647 s on 8 vCPUs (AMD EPYC 9755).", "tighter PBEsol relaxations of the phases in our DFT code (94 atoms): 206 s on 8 vCPUs (AMD EPYC 9755).", "PBEsol single points in our DFT code, with a search for lower electronic states (94 atoms): 263 s on 8 vCPUs (AMD EPYC 9755).", "the phases, bands and saddle relaxed again in LDA, in our DFT code, with steps from PET-MAD (94 atoms): 2,610 s on 8 vCPUs (AMD EPYC 9755).", "tighter LDA relaxations of the phases in our DFT code (94 atoms): 163 s on 8 vCPUs (AMD EPYC 9755).", "LDA single points in our DFT code, with a search for lower electronic states (94 atoms): 200 s on 8 vCPUs (AMD EPYC 9755).", "HSE06 single points in our DFT code, with a search for lower electronic states, 2 runs (94 atoms): 15 to 89 s each on one H100.", "r²SCAN+rVV10 single points in our DFT code, with a search for lower electronic states and Berry phases (94 atoms): 3,470 s on 8 vCPUs (AMD EPYC 9755).", "r²SCAN single points in our DFT code, with a search for lower electronic states and Berry phases (94 atoms): 3,171 s on 8 vCPUs (AMD EPYC 9755).", "PBEsol single points in our DFT code, with a search for lower electronic states and Berry phases (94 atoms): 887 s on 8 vCPUs (AMD EPYC 9755).", "LDA single points in our DFT code, with a search for lower electronic states and Berry phases (94 atoms): 674 s on 8 vCPUs (AMD EPYC 9755)."]}